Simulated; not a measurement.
{"formula": "C10H10F6O", "space_group": "P-1", "property": "band gap", "method": {"name": "HSE06, without phonons or spin–orbit coupling, but for the values that name the coupling", "program": "dft", "known_error": "In our tests on crystals of molecules or rare-gas atoms, HSE06's gap was 2 to 4.6 eV narrower than our G₀W₀'s and 3.8 narrower than one measured band gap, though 0.3 above one edge of absorption."}, "notes": ["Coordinates of k are in the reciprocal axes of the conventional cell."], "values": {"band_gap_eV": 5.42, "gap_type": "indirect", "valence_top_at": "zone-boundary point k = (0.5, 0, 0.5)", "conduction_bottom_at": "Γ", "least_direct_gap_eV": 5.52, "least_direct_gap_at": "zone-boundary point k = (0, 0.5, 0.5)", "band_gap_with_spin_orbit_eV": 5.42}, "structure": {"cell": {"a": 5.923, "b": 7.733, "c": 10.995, "alpha": 80.12, "beta": 86.78, "gamma": 79.45}, "sites": [["C", "2i", 0.02, 0.24, 0.3766], ["C", "2i", 0.0301, 0.0551, 0.3425], ["C", "2i", 0.065, 0.045, 0.205], ["C", "2i", 0.1317, 0.8505, 0.8775], ["C", "2i", 0.1515, 0.6551, 0.8819], ["C", "2i", 0.2187, 0.6552, 0.6124], ["C", "2i", 0.2421, 0.4541, 0.6124], ["C", "2i", 0.3439, 0.5429, 0.865], ["C", "2i", 0.3575, 0.3551, 0.8446], ["C", "2i", 0.4067, 0.334, 0.7073], ["H", "2i", -0.0048, 0.5989, 0.8942], ["H", "2i", 0.0877, 0.2262, 0.4694], ["H", "2i", 0.087, 0.905, 0.1946], ["H", "2i", 0.0972, 0.8803, 0.9712], ["H", "2i", 0.1303, 0.3192, 0.317], ["H", "2i", 0.1277, 0.9934, 0.6235], ["H", "2i", 0.1723, 0.9646, 0.3913], ["H", "2i", 0.2256, 0.0905, 0.171], ["H", "2i", 0.2943, 0.8928, 0.8459], ["H", "2i", 0.3129, 0.4269, 0.5218], ["O", "2i", 0.3909, 0.721, 0.5918], ["F", "2i", 0.0315, 0.3992, 0.6313], ["F", "2i", 0.156, 0.2992, 0.8799], ["F", "2i", 0.3782, 0.6352, 0.3226], ["F", "2i", 0.4035, 0.1614, 0.6983], ["F", "2i", 0.4494, 0.4056, 0.1511], ["F", "2i", 0.4737, 0.7578, 0.0881]], "relaxed_in": "r²SCAN+rVV10", "starting_structure": "a measured one from the Crystallography Open Database"}, "ground_state": {"method": "r²SCAN+rVV10", "program": "dft", "energy_above_hull_meV_per_atom": 284, "band_gap_eV": 4.16, "magnetic_order": "none"}, "notes_on_the_results": {"notes": ["Spin–orbit coupling doesn't change the gap in r²SCAN on this structure, and so is taken not to change HSE06's.", "The remaining notes are on the crystal's structure and ground state.", "Its volume ends 8% smaller than in the measured structure from which it began. The calculation leaves out thermal and zero-point expansion."]}, "run_times": {"this_property": ["HSE06 single point with band energies (54 atoms, 18 k-points, bands at 7 k-points): 26 s on 16 vCPUs (AMD EPYC).", "r²SCAN single point, 2 runs (54 atoms): 5 s (24 k-points) and 14 s (100 k-points) on 16 vCPUs (AMD EPYC).", "r²SCAN single point with band energies, 2 runs (54 atoms, 24 k-points): 10 s (bands at 38 k-points) and 25 s (bands at 87 k-points) on 16 vCPUs.", "r²SCAN+SOC single point with band energies (54 atoms, 24 k-points, with a search for the band edges over many further k-points): 25 s on 16 vCPUs (AMD EPYC).", "Together these used 28 vCPU-minutes.", "Of these, the runs added for a study of the band edges with spin–orbit coupling (methods run: r²SCAN, r²SCAN+SOC) used 21 vCPU-minutes.", "A calculation may also rest on runs that weren't added for it."]}}